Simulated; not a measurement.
{"formula": "BaBeH4", "space_group": "P4_2/nmc", "property": "effective masses", "method": {"name": "r²SCAN without spin–orbit coupling or phonons, as the bare bands' conductivity masses, averaged over each edge's carriers at 300 K", "program": "The DFT code and BoltzTraP2 26.3.1", "known_error": "In our tests against HSE06 with spin–orbit coupling, r²SCAN's mean masses were 8% off for the electrons of 12 semiconductors and 13% off for the holes of nine, which were mostly too light."}, "notes": ["A carrier's mass is the harmonic mean over directions.", "The distance to the next band is the least at one k-point, among the states within 0.1 eV of the edge.", "Spin–orbit coupling splits a degenerate valence top, and can make the holes' density-of-states mass lighter.", "Coordinates of k are in the reciprocal axes of the conventional cell.", "The remaining notes are on the crystal's structure and ground state.", "The gap in r²SCAN is typically 20 to 30% too narrow, by our tests."], "caution": "The crystal's structure or ground state is in some doubt; see the notes after the results.", "structure": {"origin_choice": 2, "cell": {"a": 4.811, "c": 6.664}, "sites": [["Ba", "2a", 0.75, 0.25, 0.75], ["Be", "2b", 0.75, 0.25, 0.25], ["H", "8g", 0.25, 0.5078, 0.625]], "relaxed_in": "r²SCAN", "starting_structure": "a calculated one, made by putting other elements into a structure from the Materials Project or the Crystallography Open Database and relaxing it with the learned potential PET-OMat"}, "values": {"electron_mass_mₑ": 0.49, "electron_masses_by_direction_mₑ": {"in the ab plane": 0.51, "along c": 0.45}, "electron_density_of_states_mass_mₑ": 1.6, "effective_density_of_conduction_states_at_300_K_per_cm3": 5e+19, "conduction_bottom_at": "near k = (0.33, 0.33, 0)", "distance_to_the_next_conduction_band_eV": 0.0, "hole_mass_mₑ": 1.2, "hole_masses_by_direction_mₑ": {"in the ab plane": 0.81, "along c": 8.6}, "hole_density_of_states_mass_mₑ": 3.4, "effective_density_of_valence_states_at_300_K_per_cm3": 1.6e+20, "valence_top_at": "Γ", "distance_to_the_next_valence_band_eV": 0.0}, "ground_state": {"method": "r²SCAN", "program": "dft", "energy_above_hull_meV_per_atom": 6, "magnetic_order": "none"}, "notes_on_the_results": {"notes": ["Two bands meet at the valence top, to within 5 meV.", "The remaining notes are on the crystal's structure and ground state.", "The crystal lies 6 meV per atom above another structure of this formula, one built by analogy with a form of BaBeF₄, in space group Pnma."]}, "run_times": {"this_property": ["r²SCAN single point with band energies, 2 runs (12 atoms, 64 k-points): 4 s (bands at 1 k-point) and 7 s (bands at 48 k-points) on 4 vCPUs (Intel Xeon).", "r²SCAN single point with band energies, 5 runs (12 atoms, 64 k-points): from 5 s (bands at 249 k-points) to 8 s (bands at 320 k-points) on 16 vCPUs, summing to 32 s.", "BoltzTraP2, band interpolation and Boltzmann transport (12 atoms, 4 bands, 691 irreducible k-points): 29 s on 4 vCPUs (AMD EPYC).", "Together these used 11 vCPU-minutes."]}}